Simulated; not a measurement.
{"formula": "Sc3ZrCu2", "space_group": "P4/mmm", "property": "Bader charges", "method": {"name": "r²SCAN, with Bader's analysis of the density", "program": "our DFT code", "known_error": "In our tests on over 100 crystals, our DFT code's and VASP's mean charges of an element differed by 0.01 e in the median, and by about 0.3 e at most, in perchlorates, where our DFT code's match a calculation with all the electrons."}, "notes": ["Sites are numbered by element in the order of the structure's list, and are given only where an element's atoms differ by 0.05 e or more.", "A Bader charge is not an oxidation state: in a salt it's usually smaller, and in an alloy it also counts how the atoms share the space.", "Our own script averages the atoms' charges, and gives any maximum of the density on a bond between two like atoms of a non-metal or metalloid to those atoms.", "Electrons between the atoms, as in an electride, count as an atom's unless the density has a maximum there."], "caution": "The crystal's structure or ground state is in some doubt; see the notes after the results.", "values": {"mean_charges_e": {"Sc": 1.35, "Zr": -0.85, "Cu": -1.59}, "charges_of_unlike_sites_e": {"Sc1": 1.5, "Sc2": 1.27}, "mean_basin_volumes_Å3": {"Sc": 12.7, "Zr": 30.9, "Cu": 23.2}}, "structure": {"cell": {"a": 3.226, "c": 11.093}, "sites": [["Sc", "1a", 0, 0, 0], ["Sc", "2g", 0, 0, 0.2938], ["Zr", "1d", 0.5, 0.5, 0.5], ["Cu", "2h", 0.5, 0.5, 0.1465]], "relaxed_in": "r²SCAN", "starting_structure": "a calculated one from the Alexandria database"}, "ground_state": {"method": "r²SCAN", "program": "our DFT code", "energy_above_hull_meV_per_atom": 31, "magnetic_order": "antiferromagnetic", "kind_of_order_is_decided_in_this_method": false}, "notes_on_the_results": {"notes": ["The remaining notes are on the crystal's structure and ground state.", "The magnetic order is undecided, since the lowest states are too close to rank with confidence. DFT often gives a metal weak moments that the real one lacks, so this one's may not be real."]}, "run_times": {"this_property": ["Our DFT code, r²SCAN single point with Bader charges (12 atoms, 512 k-points, spin-polarised): 54 s on 16 vCPUs (AMD EPYC)."]}}